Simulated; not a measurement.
{"formula": "Zr6B2CS3", "space_group": "C2/m", "property": "relaxed structure and formation energy", "method": {"name": "r²SCAN", "program": "dft", "known_error": "On compounds other than oxides and halides in our tests, it missed measured formation enthalpies by 0.06 eV per atom and volumes by 1.6% on average. Its competing phases and elements may have used any of our builds. Put on one zero, their energies agreed within 0.13 meV per atom in nine of ten, but about one magnetic run in fifty ended in another state."}, "notes": ["A learned potential took the relaxation's first steps, and DFT finished it. No distortion of lower symmetry was looked for, except any that an order of spins or orbitals brings, so the crystal may be unstable against one.", "The hull is built from a list of measured and predicted phases of these elements, in the same method. Most of those were relaxed by a learned potential and then loosely by DFT, which in a few left the potential's cell as it was.", "In our tests the cohesive energies of 22 transition metals missed by 0.4 eV per atom on average, and a compound carries its elements' errors in proportion.", "The states at the Fermi level are averaged over about 0.1 eV.", "A label such as Zr1 counts that element's sites, in the structure's order.", "Our list of phases has no other structure of this formula, so none was compared."], "values": {"formation_energy_eV_per_atom": -1.399, "energy_above_hull_meV_per_atom": 40, "cohesive_energy_eV_per_atom": 6.65, "band_gap_eV": 0.0, "states_at_fermi_level_per_eV_per_atom": 0.34, "unenhanced_sommerfeld_coefficient_mJ_per_K2_per_mol_of_atoms": 0.8, "density_g_per_cm3": 5.79, "volume_Å3_per_atom": 16.19, "magnetic_order": "none", "dimensions_of_bonding": 3, "is_polar": false, "nearest_neighbours_Å": {"Zr–C": 2.36, "Zr–B": 2.37, "Zr–S": 2.68}, "neighbours": {"Zr1": "1 C at 2.37 Å, 2 B at 2.39 Å, 3 S (2 at 2.69 and 1 at 2.71 Å) and 9 Zr at 3.21 to 3.53 Å [ZrCB₂S₃ octahedron, angles 81 to 94°]", "Zr2": "3 B (2 at 2.40 and 1 at 2.41 Å), 3 S at 2.68 Å and 9 Zr at 3.27 to 3.53 Å [ZrB₃S₃ octahedron, angles 82 to 94°]", "Zr3": "2 C at 2.36 Å, 1 B at 2.37 Å, 3 S (1 at 2.71 and 2 at 2.72 Å) and 9 Zr at 3.16 to 3.52 Å [ZrC₂BS₃ octahedron, angles 80 to 96°]", "B": "6 Zr at 2.37 to 2.41 Å", "C": "6 Zr (4 at 2.36 and 2 at 2.37 Å)", "S1 and S2": "6 Zr at 2.68 to 2.72 Å"}, "lowest_mixture_of_other_formulas": [{"formula": "Zr2BS", "space_group": "P6_3/mmc", "share_of_atoms": 0.667, "formation_energy_eV_per_atom": -1.382, "structure_is_from": "OQMD"}, {"formula": "Zr2CS", "space_group": "P6_3/mmc", "share_of_atoms": 0.333, "formation_energy_eV_per_atom": -1.552, "structure_is_from": "the Materials Project"}], "energy_above_that_mixture_meV_per_atom": 40}, "structure": {"cell": {"a": 15.841, "b": 3.503, "c": 7.311, "beta": 106.7}, "sites": [["Zr", "4i", 0.1559, 0, 0.1042], ["Zr", "4i", 0.1753, 0, 0.5613], ["Zr", "4i", 0.4905, 0, 0.7785], ["B", "4i", 0.3343, 0, 0.669], ["C", "2a", 0, 0, 0], ["S", "2c", 0, 0, 0.5], ["S", "4i", 0.3332, 0, 0.1666]], "relaxed_in": "r²SCAN", "before_relaxation": {"source": "a calculated one from the Alexandria database", "space_group": "C2/m", "cell": {"a": 15.882, "b": 3.511, "c": 7.328, "beta": 106.78}, "sites": [["Zr", "4i", 0.1556, 0, 0.1029], ["Zr", "4i", 0.175, 0, 0.5615], ["Zr", "4i", 0.491, 0, 0.7792], ["B", "4i", 0.3342, 0, 0.6689], ["C", "2a", 0, 0, 0], ["S", "2c", 0, 0, 0.5], ["S", "4i", 0.333, 0, 0.1668]]}}, "notes_on_the_results": {"notes": ["Through its 1 C and 3 S, Zr1 shares edges with 5 Zr, and corners with 10 Zr (Zr–C/S–Zr 81 to 180°). Through its 3 S, Zr2 shares edges with 3 Zr, and corners with 9 Zr (Zr–S–Zr 81 to 180°). Through its 2 C and 3 S, Zr3 shares edges with 8 Zr, and corners with 9 Zr (Zr–C/S–Zr 81 to 180°). That count leaves out B.", "The formation energy is relative to ω-Zr (lower in r²SCAN than its usual form), α-rhombohedral B, graphite and orthorhombic S₈.", "No lower state came from starting with parallel spins."]}, "run_times": {"relaxation_and_ground_state": ["The learned potential PET-MAD, first guess at the structure, which DFT may not use (12 atoms): 15 s on 4 vCPUs (AMD EPYC).", "r²SCAN single point, 2 runs (12 atoms): 15 s (160 k-points, light settings) and 22 s (60 k-points, spin-polarised) on 4 vCPUs (AMD EPYC).", "r²SCAN single point, 3 runs (12 atoms): from 7 s (160 k-points, spin-polarised, light settings) to 9 s (525 k-points) on 16 vCPUs (AMD EPYC), summing to 25 s.", "r²SCAN relaxation (12 atoms, 225 k-points, 5 steps): 12 s on 16 vCPUs (AMD EPYC).", "r²SCAN single point with band energies (12 atoms, 240 k-points, bands at 386 k-points): 12 s on 16 vCPUs (AMD EPYC).", "Together these used 17 vCPU-minutes."]}}